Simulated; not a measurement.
{"formula": "BiCd3GaO6", "space_group": "R3m", "property": "effective masses", "method": {"name": "r²SCAN without spin–orbit coupling or phonons, as the bare bands' conductivity masses, averaged over each edge's carriers at 300 K", "program": "The DFT code and BoltzTraP2 26.3.1"}, "notes": ["A carrier's mass is the harmonic mean over directions.", "The distance to the next band is the least at one k-point, among the states within 0.1 eV of the edge.", "Spin–orbit coupling on its heavy atoms can change the masses markedly.", "Values are capped at 50 mₑ. A heavier mass is only rough, and the interpolation's noise can make it far too light.", "Coordinates of k are in the reciprocal axes of the conventional cell.", "The remaining notes are on the crystal's structure and ground state.", "The gap of an oxide of Zn, Cd, In or tetravalent Sn in r²SCAN is often half the real one."], "caution": "Some of these results are doubtful; see the notes after them.", "values": {"electron_mass_mₑ": 0.37, "electron_masses_by_direction_mₑ": {"in the ab plane": 0.35, "along c": 0.42}, "electron_density_of_states_mass_mₑ": 0.35, "effective_density_of_conduction_states_at_300_K_per_cm3": 5.3e+18, "conduction_bottom_at": "zone-boundary point k = (0, 0, 1.5)", "distance_to_the_next_conduction_band_eV": 0.85, "hole_mass_mₑ": 2.1, "hole_masses_by_direction_mₑ": {"in the ab plane": 1.4, "along c": "over 50"}, "hole_density_of_states_mass_mₑ": 4.1, "effective_density_of_valence_states_at_300_K_per_cm3": 2.1e+20, "valence_top_at": "near k = (0.33, 0.33, 0)", "distance_to_the_next_valence_band_eV": 0.85}, "structure": {"cell": {"a": 3.607, "c": 44.142}, "sites": [["Bi", "3a", 0, 0, 0], ["Cd", "3a", 0, 0, 0.1416], ["Cd", "3a", 0, 0, 0.2573], ["Cd", "3a", 0, 0, 0.7428], ["Ga", "3a", 0, 0, 0.8661], ["O", "3a", 0, 0, 0.0919], ["O", "3a", 0, 0, 0.1994], ["O", "3a", 0, 0, 0.3067], ["O", "3a", 0, 0, 0.6932], ["O", "3a", 0, 0, 0.8234], ["O", "3a", 0, 0, 0.9087]], "relaxed_in": "r²SCAN", "starting_structure": "a calculated one, made by putting other elements into a structure from the Materials Project or the Crystallography Open Database and relaxing it with the learned potential PET-OMat"}, "ground_state": {"method": "r²SCAN", "program": "dft", "energy_above_hull_meV_per_atom": 100, "magnetic_order": "none"}, "notes_on_the_results": {"notes": ["Holes, whose edge lies at a point near k = (0.33, 0.33, 0): 1.43 mₑ in the ab plane and 920 along c, with a harmonic mean of 2.15. Their density-of-states mass, with all bands and valleys, is 4.06 mₑ. At the edge's own wavevector, the next band lies 0.93 eV lower. Among the states within 0.1 eV of the edge, that vertical distance falls to about 0.85 eV.", "The gap of these bands, 0.47 eV, is well under HSE06's with spin–orbit coupling, 1.04, so their edges may be other states than the real ones, or have other shapes."], "on_the_method": {"known_error": "These bands' gap is far from HSE06's, which our tests don't cover, and a light band's mass can then be off by a factor of two or more."}}, "run_times": {"this_property": ["r²SCAN single point with band energies, 3 runs (11 atoms, 169 k-points): from 9 s (bands at 31 k-points) to 17 s (bands at 1 k-point) on 4 vCPUs, summing to 40 s.", "r²SCAN single point with band energies, 4 runs (11 atoms, 169 k-points): from 17 s (bands at 171 k-points) to 33 s (bands at 320 k-points) on 16 vCPUs (Intel Xeon), summing to 85 s.", "BoltzTraP2, band interpolation and Boltzmann transport (11 atoms, 2 bands, 334 irreducible k-points): 10 s on 4 vCPUs (AMD EPYC).", "Together these used 26 vCPU-minutes."]}}